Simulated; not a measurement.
{"formula": "Na2CuSnSe4", "space_group": "I-4", "property": "band gap", "method": {"name": "HSE06, without phonons or spin–orbit coupling, but for the values that name the coupling", "program": "dft", "known_error": "In our tests on 44 magnetic insulators of 3d metals, HSE06 missed the measured gap, mostly an edge of absorption, by 0.7 eV on average, and was usually too wide."}, "notes": ["The least direct gap is taken within one spin.", "HSE06's band edges were sought on its k-mesh, at points where the ground state's bands lie at or near their edges, and where its own levels pointed to a narrower gap. So a place that symmetry doesn't fix is usually taken from those bands, and is only rough.", "That is with the moments along c, and is only an estimate, since a magnet's band edges may be other states in the two methods.", "Coordinates of k are in the reciprocal axes of the conventional cell.", "The remaining notes are on the crystal's structure and ground state.", "r²SCAN+rVV10 can choose the wrong magnetic order, or give one to a crystal that really has none."], "caution": "The crystal's structure or ground state is in some doubt; see the notes after the results.", "structure": {"cell": {"a": 7.009, "c": 8.282}, "sites": [["Na", "2a", 0, 0, 0], ["Na", "2c", 0, 0.5, 0.25], ["Cu", "2b", 0, 0, 0.5], ["Sn", "2d", 0, 0.5, 0.75], ["Se", "8g", 0.1947, 0.2548, 0.5948]], "relaxed_in": "r²SCAN+rVV10", "starting_structure": "a calculated one from the Open Quantum Materials Database"}, "values": {"band_gap_eV": 0.96, "gap_type": "between opposite spins", "valence_top_at": "Γ", "conduction_bottom_at": "near k = (0, 0, 0.4)", "least_direct_gap_eV": 1.52, "least_direct_gap_at": "zone-boundary point k = (0, 0, 1)", "band_gap_with_spin_orbit_eV": 0.93, "sizes_of_the_largest_moments_within_atomic_spheres_μB": {"Cu": 0.43}}, "ground_state": {"method": "r²SCAN+rVV10", "program": "dft", "energy_above_hull_meV_per_atom": 57, "band_gap_eV": 0.19, "band_gap_with_spin_orbit_eV": 0.17, "magnetic_order": "ferromagnetic"}, "notes_on_the_results": {"notes": ["The valence top is in the majority spin, and the conduction bottom in the other.", "The gap with spin–orbit coupling is HSE06's, less the 0.03 eV that the coupling takes from the gap in r²SCAN+rVV10 on this structure.", "The remaining notes are on the crystal's structure and ground state.", "Calculated moments can open a gap as narrow as this crystal's in one that is really a metal, as r²SCAN's do in TaSe₂, though a real gap may also be wider."]}, "run_times": {"this_property": ["HSE06 single point with band energies, 2 runs (8 atoms, 45 k-points, spin-polarised): 23 s (bands at 5 k-points) and 97 s (bands at 3 k-points) on 16 vCPUs.", "PBEsol+U single point (8 atoms, 16 k-points, spin-polarised): 17 s on 4 vCPUs (Intel Xeon).", "HSE06 single point (8 atoms, 45 k-points, spin-polarised): 14 s on 16 vCPUs (AMD EPYC).", "Together these used 37 vCPU-minutes."]}}